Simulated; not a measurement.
{"formula": "KSeO2F", "space_group": "P2_1/m", "property": "dielectric response", "method": {"name": "r²SCAN perturbation theory, at 0 K", "program": "dft", "known_error": "In our tests against measurements, in r²SCAN, electronic permittivities of main-group and closed-shell compounds were typically 4% too high (65 crystals), and static ones under 20 were 4% off (85, mostly measured at room temperature)."}, "notes": ["The indices and the reflectance, at normal incidence, hold well below the gap and above the vibrations, and the polarisability is by Clausius and Mossotti's relation. A single permittivity is a mean over directions, and the single index and the reflectance follow from the mean electronic permittivity. The principal indices are listed lowest first, and the birefringence is their spread.", "Tensors have x along a and y in the plane of a and b, and a Born tensor is that of the atom at its site's listed position, with a row for each direction of the field.", "The listed frequencies are harmonic, at Γ and transverse, with each degenerate set given once. Stability away from Γ wasn't calculated.", "The remaining notes are on the crystal's structure and ground state.", "The gap in r²SCAN is typically 20 to 30% too narrow, by our tests."], "values": {"static_permittivity": 5.97, "electronic_permittivity": 2.43, "ionic_permittivity": 3.54, "refractive_index": 1.56, "principal_refractive_indices": [1.491, 1.59, 1.593], "birefringence": 0.102, "reflectance_below_the_gap": 0.048, "electronic_polarisability_Å3_per_formula_unit": 7.06, "static_permittivity_tensor": [[6.01, 0, -0.52], [0, 7.24, 0], [-0.52, 0, 4.66]], "electronic_permittivity_tensor": [[2.5, 0, -0.09], [0, 2.54, 0], [-0.09, 0, 2.25]], "born_charges_e": [{"site": "K", "mean": 1.21, "tensor": [[1.19, 0, -0.05], [0, 1.21, 0], [-0.01, 0, 1.24]]}, {"site": "Se", "mean": 2.4, "tensor": [[2.7, 0, -0.4], [0, 2.84, 0], [-0.43, 0, 1.65]]}, {"site": "O", "mean": -1.2, "tensor": [[-0.75, 0.18, 0.12], [-0.1, -1.74, -0.71], [-0.06, -0.18, -1.12]]}, {"site": "F", "mean": -1.2, "tensor": [[-2.39, 0, 0.21], [0, -0.57, 0], [0.55, 0, -0.65]]}], "infrared_active_frequencies_cm-1": [56, 102, 112, 130, 134, 145, 265, 311, 378, 402, 864, 905], "permittivity_that_each_adds": [0.85, 0.47, 0.01, 0.65, 0.56, 0.12, 0.03, 0.02, 0.59, 0.1, 0.12, 0.02], "other_optical_frequencies_cm-1": [48, 55, 71, 81, 104, 111, 129, 131, 140, 270, 309, 385, 414, 884, 907], "highest_polar_longitudinal_frequency_cm-1": 926}, "structure": {"cell": {"a": 4.532, "b": 5.991, "c": 7.171, "beta": 109.75}, "sites": [["K", "2e", 0.1537, 0.25, 0.3237], ["Se", "2e", 0.4394, 0.25, 0.8477], ["O", "4f", 0.3622, 0.03, 0.7028], ["F", "2e", 0.0664, 0.25, 0.9117]], "relaxed_in": "r²SCAN", "starting_structure": "a calculated one from the Materials Project"}, "ground_state": {"method": "r²SCAN", "program": "dft", "energy_above_hull_meV_per_atom": 0, "magnetic_order": "none"}, "notes_on_the_results": {"notes": ["Of the 3.54 that the ions add to the mean permittivity, 0.85 comes from the vibration at 56 cm⁻¹ (kinetic energy 53% F, 25% O and 22% K), 0.65 from that at 130 cm⁻¹ (74% K and 12% F) and 0.59 from that at 378 cm⁻¹ (65% F and 29% Se). The polar vibrations' mean frequency, weighted by what each adds and taken over inverse squares, is 95 cm⁻¹.", "The lowest optical vibration's kinetic energy is 58% Se, 19% F, 13% O and 11% K, and the highest one's 87% O and 13% Se.", "The structure's symmetry forbids piezoelectricity."]}, "run_times": {"this_property": ["r²SCAN DFPT Γ-point phonons, permittivity and Born charges with their ground state (10 atoms, 60 k-points, further k-points of its own for the field's response): 25 s on 16 vCPUs (AMD EPYC)."]}}